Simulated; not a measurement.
{"formula": "AgNi2CoF8", "space_group": "Cmmm", "property": "core-level shift in X-ray photoemission", "of": {"line": "Co 2p", "reference": "CoTe₂, in space group 164"}, "method": {"name": "r²SCAN without a U or spin–orbit coupling, with a core electron lifted to the Fermi level on one atom in a supercell of 48 atoms, and the valence electrons relaxed (ΔSCF). Our own script subtracts the reference crystal's result", "program": "VASP 6.6.1", "known_error": "Our only tests on magnets were ten lines of Fe, Co, Ni, NiO, Co₃Sn₂S₂, CuBi₂O₄ and VN (to which r²SCAN gives moments), of which divalent Cu's lay 1.5 eV below the measured one, and the others from 0.7 below to 0.4 above, while in ionic oxides without moments most lines were about 1 eV too high."}, "notes": ["A positive shift is a higher binding energy than the reference's. The initial-state part is from the level's depth in the ground state, and the screening part is positive where the hole is screened less well than in the reference. Satellites, vibrations and surfaces are left out.", "The level's depth is from the crystal's own cell, and the screening part from two runs of the supercell with the same settings, with the hole and without. There the hole's atom is a species of its own, and the others may have softer PAW files.", "The reference was calculated at its structure as relaxed in r²SCAN+rVV10.", "The remaining notes are on the crystal's structure and ground state.", "r²SCAN+U can choose the wrong magnetic order, or give one to a crystal that really has none."], "caution": "Some of these results are doubtful; see the notes after them.", "structure": {"cell": {"a": 6.67, "b": 6.694, "c": 6.491}, "sites": [["Ag", "2a", 0, 0, 0], ["Ni", "4l", 0, 0.5, 0.2586], ["Co", "2d", 0, 0, 0.5], ["F", "4g", 0.3169, 0, 0], ["F", "4h", 0.3048, 0, 0.5], ["F", "8n", 0, 0.2067, 0.2769]], "relaxed_in": "r²SCAN+U (U = 2.4 eV on Ni and 2.3 eV on Co)", "starting_structure": "a calculated one from the Alexandria database"}, "values": {"binding_energy_shift_eV": null, "counted_from": "the Fermi level", "reference_counted_from": "the Fermi level"}, "ground_state": {"method": "r²SCAN+U", "program": "our DFT code", "energy_above_hull_meV_per_atom": 36, "magnetic_order": "ferrimagnetic"}, "notes_on_the_results": {"notes": ["A magnetic oxide or halide that has no gap here may be a false metal, whose orbitals can rearrange throughout the supercell once the hole lowers the symmetry, and so make the hole too cheap. In a cell of 24 atoms a hole's cost differs by 0.41 eV, for that reason or another, so these numbers aren't counted as this crystal's values.", "These are the figures that aren't counted. Co: 778.22 eV, which is 0.16 higher than in CoTe₂: +0.63 from the level's depth in the ground state, and −0.47 from the screening of the hole.", "The spins were started in the crystal's ferrimagnetic order, but without its U. The reference, CoTe₂, is calculated with no moments allowed, so any shift includes what the moments themselves do. The calculated moment on Co, if it is real, would split the line into a multiplet. That is left out, since the level is averaged over both spins, so a spectrum's tallest peak may lie elsewhere. The hole changes its atom's valence moment from 2.8 to 1.7 μB. A real line then has satellites, and this is the energy of its best screened part.", "Its ground state has a gap, but any that it has in VASP's r²SCAN is too narrow to be told from none on this mesh, so it is treated as a metal.", "The remaining notes are on the crystal's structure and ground state.", "The crystal has moments on Ag, which has no U, and in our tests on such compounds so narrow a gap in r²SCAN+U was typically a seventh of HSE06's."]}, "run_times": {"this_property": ["VASP, r²SCAN ground state with its core levels, 2 runs: 1.9 min (3 atoms, 3,600 k-points) and 15 min (12 atoms, 640 k-points, spin-polarised) on 16 vCPUs.", "VASP, r²SCAN ΔSCF core-level binding energy from a ground state and a core-hole run, 3 runs: from 11 min (24 atoms, 75 k-points, spin-polarised) to 6.5 h (48 atoms, 4×4×4 k-mesh, spin-polarised) on 16 vCPUs, summing to 7.0 h.", "Together these used 116 vCPU-hours.", "Its runs, timed or not, include those on its reference."]}}